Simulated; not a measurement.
{"material": "amorphous ZrSiO₄", "defect": "V in place of Zr", "method": "These results are calculated by density functional theory, in the hybrid HSE06 unless a key names another functional. The film is modelled by 6 periodic cells, with no surface, which were chosen from 8 for a low energy, a wide gap and few dangling bonds. First the learned potential PET-MAD-S 1.6 quenched them from the melt at about 70 K/ps, with springs to keep hot anions from pairing. r²SCAN then aged each by keeping whichever of over 100 local disturbances lowered it, and r²SCAN+rVV10 relaxed it to zero stress. Plain r²SCAN then relaxed its atoms once more. Each site is a random Zr atom of a cell. The film only relaxes about the defect, and isn't melted or annealed with it, so an impurity that was there during growth may be bonded otherwise. Our plane-wave PAW DFT code relaxed each charge at fixed volume and spin, first in r²SCAN (500 eV) from distorted starts and from the neighbouring charges' structures, and then in HSE06 (450 eV) from the best of those, at Γ. Spin–orbit coupling and zero-point motion are left out. Charged cells have Kumagai and Oba's correction, and vertical levels that of Gake et al., both in our own code, with the film's dielectric constants from perturbation theory in r²SCAN, at Γ in one to three of its cells.", "known_error": "In our tests, mostly on vacancies, H and main-group guests in oxides and nitrides, a site's thermodynamic level in HSE06 moved by 0.05 eV in VASP at the same structures (root mean square), by 0.2 in a cell four times as large, and by 0.2 with 60% more starts, which moved a mean of six sites by 0.1. Most hardly moved, and a few by 1 eV or more. Those starts moved HSE06's vertical levels by 0.4 eV, and formation energies in both HSE06 and r²SCAN by 0.2, apart from two sites in Si₃N₄. Where we compared them, HSE06's gaps of such cells lay from about 1.5 eV under measured ones (SiO₂ and AlN) to about 1 over (Nb₂O₅), so whether a level near an edge is in a real film's gap isn't settled.", "check_against_measurements": "In HSE06, eleven vertical levels in amorphous oxides were 0.9 eV from measured absorption, photoemission and detrapping energies (root mean square), which misses our bar of 0.6, though an absorption also has the attraction that these leave out. The error in a change was 1.2 eV, against 2.1 for predicting none. HSE06's thermodynamic levels in two silicate glasses failed against redox potentials in melts: under 80% of pairs were in order, and changes were worse than predicting none. A melt compensates each charge and these cells don't, and the errors follow the defect's charge, by about 1 eV for each unit.", "definitions": "A level is the Fermi level at which two relaxed charges are equal in energy, whatever barrier lies between them. A vertical level keeps the atoms of its first charge, and has no attraction between electron and hole. Each method's edges are its own highest filled and lowest empty levels of the same cell with nothing added. They can be tail states, and they and the film's own traps can lie on the miscoordinated atoms that a fast quench leaves. U is the level at which a charge gains an electron less that at which it loses one. It is given only at sites where every carrier is on or beside the defect, and the spin on the V changes in both steps with no bond between anions made or broken, so its mean needn't be the difference of the mean levels. A carrier counts as spread if under about half of it lies in a sphere of 15 atoms' volume. So small a cell can't hold a shallow, hydrogen-like state. A state with no unpaired electron is spin-restricted. Each method has its own state of each charge, which is the lowest that it found, except that one with a spread carrier has to be 0.7 eV lower to count, and one with a carrier trapped elsewhere 0.5 eV. Charges that weren't tried can be lower, as the film itself can trap further carriers. A bond is any contact within 0.45 Å of the covalent radii's sum that no third atom bridges at over 80°. Formation energies have the Fermi level at the method's own valence edge, and exchange atoms with bcc V and ω-Zr. They leave out what the glass itself gained, where undoing the defect shows a gain. If the V held all the change, its formal valence would be the charge plus 4. An atom's spin or share is that in its Voronoi cell.", "charges_tried": ["+1", "0", "−1", "−2"], "site": "2 of 6", "place_angstrom": [7.49, 2.06, 10.69], "bonds_of_the_Zr_that_was_there_in_r2scan": "O at 1.93, O at 2.05, O at 2.08, O at 2.10, O at 2.25, O at 2.41, O at 2.79 Å", "the_host_cells_atoms_by_number_of_bonds_in_r2scan": {"O": {"2": 32, "3": 39, "4": 1}, "Si": {"4": 18}, "Zr": {"5": 3, "6": 7, "7": 8}}, "structure_before_relaxing_made_from_the_r2scan_host": {"lattice_angstrom": [[11.028, 0.114, 0.381], [0.112, 11.26, 0.017], [0.367, 0.01, 11.612]], "positions_angstrom": {"O1": [5.9, 6.84, 2.68], "O2": [11.51, 11.15, 10.94], "O3": [-0.08, 6.08, 7.48], "O4": [7.45, 10.49, 5.19], "O5": [1.99, 9.55, 8.91], "O6": [4.42, 2.88, 4.65], "O7": [8.17, 1.47, 6.29], "O8": [6.18, 8.03, 11.2], "O9": [11.1, 9.07, 1.96], "O10": [3.85, 5.33, 5.72], "O11": [1.14, 10.84, 6.61], "O12": [5.14, 4.31, 2.47], "O13": [6.89, -0.25, 10.3], "O14": [5.23, 5.64, 10.82], "O15": [6.33, 10.91, 7.71], "O16": [4.76, 4.67, 8.41], "O17": [9.39, 10.22, 3.48], "O18": [1.28, 6.15, 5.4], "O19": [2.7, 10.31, 11.41], "O20": [9.18, 3.65, 7.45], "O21": [5.06, 1.32, 9.52], "O22": [7.92, 8.37, 1.56], "O23": [2.5, 5.04, 3.43], "O24": [4.96, 10.0, 1.11], "O25": [2.21, 4.19, 0.99], "O26": [0.69, 2.37, -0.25], "O27": [0.73, 9.95, 4.07], "O28": [0.64, 6.53, 1.48], "O29": [8.57, 1.56, 2.5], "O30": [10.12, 5.06, 4.32], "O31": [0.73, 7.97, 10.87], "O32": [3.21, 3.15, 10.12], "O33": [4.71, 0.4, 5.49], "O34": [3.58, 7.67, 10.35], "O35": [8.69, 6.06, 6.06], "O36": [5.48, 9.4, 3.85], "O37": [2.67, 9.38, 2.21], "O38": [9.8, 10.63, 6.08], "O39": [6.49, 1.42, 3.72], "O40": [2.38, 7.22, 7.5], "O41": [5.49, 8.11, 7.44], "O42": [6.31, 1.74, 0.93], "O43": [1.35, 2.84, 3.07], "O44": [0.28, 8.41, 6.22], "O45": [6.96, 8.01, 5.37], "O46": [8.93, 7.3, 3.62], "O47": [3.3, 7.43, 4.28], "O48": [8.22, 8.9, 7.86], "O49": [6.65, 3.68, 10.05], "O50": [3.56, 2.24, 7.54], "O51": [9.72, -0.35, 8.96], "O52": [9.34, 9.4, 11.16], "O53": [7.37, 5.11, 3.98], "O54": [0.77, 3.35, 5.64], "O55": [2.47, 0.75, 9.19], "O56": [6.58, 3.38, 6.86], "O57": [9.16, 0.73, 11.39], "O58": [6.99, 6.0, 8.78], "O59": [2.14, 1.23, 4.93], "O60": [10.07, 3.92, 1.77], "O61": [9.07, 3.21, 11.47], "O62": [11.26, 11.65, 2.22], "O63": [9.76, 5.94, 11.79], "O64": [7.19, 10.71, 2.08], "O65": [4.05, 1.13, 2.92], "O66": [3.71, 9.79, 6.68], "O67": [3.67, 7.16, 1.07], "O68": [7.88, 1.68, 8.68], "O69": [7.44, 4.88, 1.45], "O70": [4.62, 10.0, 9.46], "O71": [3.1, 1.89, 0.81], "O72": [10.48, 1.61, 4.68], "Si73": [2.78, 5.98, 4.74], "Si74": [9.98, 10.76, 10.54], "Si75": [8.7, 5.94, 4.43], "Si76": [4.84, 7.13, 11.24], "Si77": [7.92, 2.66, 7.37], "Si78": [7.03, 1.06, 2.18], "Si79": [4.93, 1.39, 4.27], "Si80": [2.52, 2.94, 11.58], "Si81": [6.42, 5.31, 2.64], "Si82": [0.9, 2.18, 4.51], "Si83": [8.86, 4.54, 0.78], "Si84": [5.93, 5.01, 9.49], "Si85": [1.97, 10.68, 10.0], "Si86": [0.98, 7.07, 6.77], "Si87": [5.77, 11.04, 9.24], "Si88": [3.6, 1.94, 9.15], "Si89": [0.27, 9.91, 5.64], "Si90": [10.96, 10.26, 3.03], "Zr91": [4.66, 3.81, 6.65], "Zr92": [2.79, 0.36, 6.58], "Zr93": [4.33, 8.17, 2.81], "Zr94": [1.81, 8.16, 0.52], "Zr95": [3.41, 11.06, 1.43], "Zr96": [10.44, 4.83, 6.52], "Zr97": [10.13, 1.74, 1.04], "Zr98": [8.72, 0.71, 4.54], "Zr99": [6.85, 9.54, 0.31], "Zr100": [3.47, 3.27, 2.59], "Zr101": [7.64, 8.94, 3.62], "Zr102": [0.59, 4.82, 2.38], "Zr103": [3.64, 8.48, 8.39], "Zr104": [9.83, 7.77, 0.8], "Zr105": [5.68, 9.64, 5.95], "Zr106": [8.45, 10.87, 7.6], "Zr107": [7.38, 7.28, 7.28], "V108": [7.49, 2.06, 10.69]}}, "gap_in_hse06_ev": 5.5, "gap_in_r2scan_ev": 4.24, "levels": [{"charges": "+1/0", "above_valence_edge_in_hse06_ev": 1.63, "below_conduction_edge_in_hse06_ev": 3.86, "above_valence_edge_in_r2scan_ev": 1.3}, {"charges": "0/−1", "above_valence_edge_in_hse06_ev": 2.91, "below_conduction_edge_in_hse06_ev": 2.59, "above_valence_edge_in_r2scan_ev": 2.46}, {"charges": "−1/−2", "above_valence_edge_in_hse06_ev": 5.24, "below_conduction_edge_in_hse06_ev": 0.25, "above_valence_edge_in_r2scan_ev": 4.42}], "vertical_levels": [{"from_charge": "+1", "to_charge": "0", "above_valence_edge_in_hse06_ev": 3.04, "below_conduction_edge_in_hse06_ev": 2.46}, {"from_charge": "0", "to_charge": "+1", "above_valence_edge_in_hse06_ev": 0.36, "below_conduction_edge_in_hse06_ev": 5.14}, {"from_charge": "0", "to_charge": "−1", "above_valence_edge_in_hse06_ev": 4.3, "below_conduction_edge_in_hse06_ev": 1.2}, {"from_charge": "−1", "to_charge": "0", "above_valence_edge_in_hse06_ev": 1.63, "below_conduction_edge_in_hse06_ev": 3.86}, {"from_charge": "−2", "to_charge": "−1", "above_valence_edge_in_hse06_ev": 3.9, "below_conduction_edge_in_hse06_ev": 1.59}], "u_by_charge_in_hse06_ev": {"0": 1.28, "−1": 2.33}, "states_in_hse06": [{"charge": "+1", "unpaired_electrons": 0, "lowest_of_the_charges_tried_at_fermi_levels": "below 1.63 eV", "formation_energy_in_r2scan_ev": 2.57, "correction_included_in_hse06_ev": 0.04, "bonds_of_the_added_V": "O at 1.66, O at 1.70, O at 1.76, O at 1.81, O at 2.29 Å", "unpaired_electrons_tried_in_either_method": [0], "starts": {"HSE06": 1, "r²SCAN": 7}, "largest_force_ev_per_angstrom": 0.021, "relaxed_positions_of_atoms_that_moved_over_0.15_angstrom": {"O1": [5.87, 6.69, 2.66], "O7": [8.22, 1.28, 6.64], "O8": [6.05, 8.14, 11.51], "O10": [3.8, 5.18, 5.81], "O13": [7.09, -0.59, 9.92], "O15": [6.34, 10.82, 7.59], "O16": [4.78, 4.52, 8.45], "O21": [5.12, 1.23, 9.42], "O24": [5.1, 10.73, 0.53], "O29": [8.73, 1.61, 2.54], "O31": [0.71, 8.11, 10.93], "O33": [4.71, 0.32, 5.33], "O36": [5.51, 9.3, 3.69], "O37": [2.97, 9.34, 2.11], "O38": [9.74, 10.49, 6.15], "O39": [6.57, 1.5, 3.62], "O42": [6.73, 2.0, 0.73], "O43": [1.22, 2.83, 2.99], "O47": [3.33, 7.32, 4.41], "O48": [8.32, 8.65, 7.89], "O49": [6.55, 3.71, 10.33], "O52": [9.36, 9.65, 11.28], "O56": [6.61, 3.25, 6.94], "O57": [9.27, 1.04, 11.39], "O58": [7.01, 5.86, 8.73], "O60": [10.04, 3.98, 1.63], "O61": [9.03, 3.64, 11.1], "O62": [11.39, 11.63, 2.31], "O63": [9.71, 6.17, 11.84], "O64": [7.22, 10.87, 1.94], "O67": [3.58, 7.02, 1.11], "O68": [7.94, 2.04, 9.1], "Si74": [9.97, 10.99, 10.59], "Si77": [7.98, 2.62, 7.51], "Si78": [7.22, 1.19, 2.09], "Si83": [8.88, 4.74, 0.73], "Zr93": [4.31, 7.94, 2.87], "Zr97": [10.33, 1.68, 1.15], "Zr98": [8.68, 0.67, 4.7], "Zr99": [6.85, 9.7, 0.23], "Zr104": [9.82, 7.97, 0.86], "Zr106": [8.44, 10.59, 7.75], "V108": [7.72, 2.61, 10.75]}}, {"charge": "0", "unpaired_electrons": 1, "carriers": "on or beside the defect", "lowest_of_the_charges_tried_at_fermi_levels": "above 1.63 eV and below 2.91 eV", "formation_energy_in_r2scan_ev": 3.87, "bonds_of_the_added_V": "O at 1.75, O at 1.84, O at 1.84, O at 1.86, O at 2.19 Å", "atoms_with_most_spin": [{"atom": "V108", "spin": 0.95}], "unpaired_electrons_tried_in_either_method": [1], "starts": {"HSE06": 1, "r²SCAN": 9}, "largest_force_ev_per_angstrom": 0.015, "relaxed_positions_of_atoms_that_moved_over_0.15_angstrom": {"O1": [5.86, 6.68, 2.65], "O7": [8.22, 1.33, 6.53], "O8": [6.04, 8.11, 11.52], "O10": [3.82, 5.21, 5.82], "O12": [5.16, 4.16, 2.45], "O13": [7.06, -0.63, 9.93], "O16": [4.83, 4.53, 8.46], "O24": [5.1, 10.69, 0.55], "O33": [4.68, 0.32, 5.36], "O36": [5.49, 9.31, 3.68], "O37": [2.96, 9.33, 2.1], "O42": [6.63, 1.9, 0.76], "O47": [3.34, 7.35, 4.41], "O48": [8.28, 8.75, 7.81], "O49": [6.73, 3.74, 10.23], "O61": [9.19, 3.34, 11.36], "O67": [3.56, 7.01, 1.1], "O68": [7.91, 1.87, 8.98], "Si77": [7.96, 2.61, 7.51], "Si78": [7.15, 1.14, 2.09], "Zr93": [4.31, 7.94, 2.86], "Zr106": [8.42, 10.7, 7.71], "V108": [7.73, 2.4, 10.76]}}, {"charge": "−1", "unpaired_electrons": 2, "carriers": "on or beside the defect", "lowest_of_the_charges_tried_at_fermi_levels": "above 2.91 eV and below 5.24 eV", "formation_energy_in_r2scan_ev": 6.34, "correction_included_in_hse06_ev": 0.25, "bonds_of_the_added_V": "O at 1.84, O at 1.94, O at 1.96, O at 2.02, O at 2.20 Å", "atoms_with_most_spin": [{"atom": "V108", "spin": 1.84}], "unpaired_electrons_tried_in_either_method": [0, 2], "starts": {"HSE06": 1, "r²SCAN": 14}, "largest_force_ev_per_angstrom": 0.017, "relaxed_positions_of_atoms_that_moved_over_0.15_angstrom": {"O1": [5.88, 6.69, 2.65], "O4": [7.38, 10.5, 5.05], "O8": [6.07, 8.1, 11.48], "O10": [3.78, 5.22, 5.81], "O13": [7.04, -0.64, 9.96], "O24": [5.08, 10.61, 0.6], "O36": [5.47, 9.32, 3.69], "O37": [2.94, 9.32, 2.11], "O42": [6.54, 1.84, 0.8], "O49": [6.82, 3.74, 9.99], "O61": [9.23, 3.27, 11.43], "O67": [3.6, 7.02, 1.08], "Zr93": [4.32, 7.95, 2.86], "V108": [7.7, 2.28, 10.7]}}, {"charge": "−2", "unpaired_electrons": 3, "carriers": "on or beside the defect", "lowest_of_the_charges_tried_at_fermi_levels": "above 5.24 eV", "formation_energy_in_r2scan_ev": 10.76, "correction_included_in_hse06_ev": 0.84, "bonds_of_the_added_V": "O at 1.99, O at 2.10, O at 2.10, O at 2.11, O at 2.28 Å", "atoms_with_most_spin": [{"atom": "V108", "spin": 2.71}], "other_minima": [{"uncorrected_energy_over_this_in_hse06_ev": 0.12, "unpaired_electrons": 1, "carriers": "some trapped elsewhere in the film"}], "unpaired_electrons_tried_in_either_method": [1, 3], "starts": {"HSE06": 2, "r²SCAN": 12}, "largest_force_ev_per_angstrom": 0.026, "relaxed_positions_of_atoms_that_moved_over_0.15_angstrom": {"O8": [6.1, 8.1, 11.49], "O13": [7.03, -0.64, 9.98], "O21": [5.08, 1.17, 9.55], "O24": [5.08, 10.58, 0.63], "O36": [5.45, 9.34, 3.71], "O37": [2.93, 9.32, 2.11], "O42": [6.41, 1.92, 0.98], "O49": [6.77, 3.68, 9.75], "O61": [9.23, 3.22, 11.5], "Zr93": [4.33, 7.97, 2.86], "V108": [7.62, 2.15, 10.68]}}]}